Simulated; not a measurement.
{"formula": "CaGdCuSe2S", "space_group": "Cmcm", "property": "band gap", "method": {"name": "HSE06, without phonons or spin–orbit coupling", "program": "dft", "known_error": "In our tests on 80 compounds of Cu or Ag, HSE06 missed the measured gap by 0.35 eV on average, and was usually too narrow."}, "notes": ["HSE06 with spin–orbit coupling isn't set up here for magnets.", "Coordinates of k are in the reciprocal axes of the conventional cell.", "The remaining notes are on the crystal's structure and ground state.", "r²SCAN can choose the wrong magnetic order, or give one to a crystal that really has none."], "caution": "The crystal's structure or ground state is in some doubt; see the notes after the results.", "structure": {"cell": {"a": 3.972, "b": 12.999, "c": 10.421}, "sites": [["Ca", "4c", 0, 0.2578, 0.25], ["Gd", "4a", 0, 0, 0], ["Cu", "4c", 0, 0.5211, 0.25], ["Se", "8f", 0, 0.3537, 0.5746], ["S", "4c", 0, 0.9199, 0.25]], "relaxed_in": "r²SCAN", "starting_structure": "a calculated one from the Open Quantum Materials Database"}, "values": {"band_gap_eV": 1.78, "gap_type": "indirect", "valence_top_at": "Γ", "conduction_bottom_at": "zone-boundary point k = (0, 1, 0)", "least_direct_gap_eV": 2.24, "least_direct_gap_at": "zone-boundary point k = (0, 1, 0)", "band_gap_with_spin_orbit_eV": null}, "ground_state": {"method": "r²SCAN", "program": "dft", "energy_above_hull_meV_per_atom": 8, "band_gap_eV": 1.3, "magnetic_order": "antiferromagnetic", "kind_of_order_is_decided_in_this_method": false}, "notes_on_the_results": {"notes": ["The remaining notes are on the crystal's structure and ground state.", "The magnetic order is undecided, since the lowest states are too close to rank with confidence.", "The gap depends on the order: in r²SCAN and on the same k-points, another state, with a net moment of 7.0 μB per formula unit, has a gap that is 0.23 eV narrower."]}, "run_times": {"this_property": ["HSE06 single point with band energies (12 atoms, 24 k-points, bands at 2 k-points, spin-polarised): 42 s on 16 vCPUs (Intel Xeon).", "PBEsol+U single point (12 atoms, 12 k-points, spin-polarised): 12 s on 4 vCPUs (Intel Xeon).", "HSE06 single point (12 atoms, 24 k-points, spin-polarised): 66 s on 16 vCPUs (Intel Xeon).", "Together these used 30 vCPU-minutes."]}}